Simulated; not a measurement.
{"formula": "Ba5Co5O13Cl", "space_group": "C2/m", "property": "magnetocrystalline anisotropy and orbital moments", "method": {"name": "r²SCAN with spin–orbit coupling, by second variation with a local stand-in for r²SCAN's exchange–correlation kernel in the spins' response", "program": "dft", "known_error": "On insulators with first-row d³ or high-spin d⁵ ions in our tests, it missed the measured anisotropy by up to 0.35 meV per magnetic atom."}, "notes": ["These values belong to the calculated collinear order, which may well not be the real one, and another order would have others.", "The finest k-mesh has 480 points, with 358 empty bands and a smearing of 0.1 eV.", "The remaining notes are on the crystal's structure and ground state.", "In our tests on oxides, the gap in r²SCAN with a U missed measured ones by 0.5 eV on average, and was about as often too wide as too narrow.", "r²SCAN+U can choose the wrong magnetic order, or give one to a crystal that really has none.", "With a U, an order of the d orbitals can distort a crystal far more than it really does."], "caution": "Some of these results are doubtful; see the notes after them.", "structure": {"cell": {"a": 9.899, "b": 5.669, "c": 24.381, "beta": 90.15}, "sites": [["Ba", "4i", 0.0012, 0, 0.2431], ["Ba", "4i", 0.3323, 0, 0.4605], ["Ba", "4i", 0.3326, 0, 0.0392], ["Ba", "4i", 0.3335, 0, 0.6282], ["Ba", "4i", 0.3334, 0, 0.8731], ["Co", "2a", 0, 0, 0], ["Co", "2c", 0, 0, 0.5], ["Co", "4i", 0.0015, 0, 0.8975], ["Co", "4i", 0.0015, 0, 0.6022], ["Co", "4i", 0.3329, 0, 0.1755], ["Co", "4i", 0.334, 0, 0.3244], ["Cl", "4i", 0.3341, 0, 0.7496], ["O", "4i", 0.1474, 0, 0.5504], ["O", "4i", 0.1476, 0, 0.95], ["O", "4i", 0.1626, 0, 0.1486], ["O", "4i", 0.1696, 0, 0.3555], ["O", "4i", 0.3263, 0, 0.2525], ["O", "8j", 0.071, 0.2189, 0.0491], ["O", "8j", 0.0705, 0.2186, 0.4509], ["O", "8j", 0.0737, 0.2407, 0.8489], ["O", "8j", 0.0773, 0.2438, 0.6496]], "relaxed_in": "r²SCAN+U (U = 2.3 eV on Co)", "starting_structure": "a measured one from the Crystallography Open Database"}, "values": {"anisotropy_constant_MJ_per_m3": null}, "ground_state": {"method": "r²SCAN+U", "program": "dft", "energy_above_hull_meV_per_atom": 4, "magnetic_order": "ferrimagnetic", "kind_of_order_is_decided_in_this_method": false}, "notes_on_the_results": {"notes": ["None of the figures below is given as a value, since r²SCAN loses the gap that the crystal has in its ground state.", "Spin–orbit coupling is added to the collinear state by second variation. In r²SCAN the spin moments within atomic spheres are Co2 0.45, Co1 0.49, Co4 −0.32, Co3 0.32, Co5 2.62, Co6 −2.76, O5 −0.15, O6 0.05, O1 −0.03, O8 0.25, O9 −0.32, O3 0.25, O4 −0.34 μB. This calculation leaves out the U, so its moments and gap differ from the ground state's. The magnetic atoms are taken to be those of Co2, Co1, Co5 and Co6.", "The easiest direction comes out as b. Spins along [1 0 −0.32] cost 0.46 meV per magnetic atom more, and along [1 0 0.52], the hardest, 0.55. The barrier between the first two is K = 0.64 MJ/m³, to within about 0.78 from the k-points and their smearing.", "Orbital moments within atomic spheres, in second variation, with the spins along b and then along [1 0 −0.32], and positive where parallel to the atom's spin: Co2 0.035 and 0.029; Co1 0.036 and 0.032; Co4 0.012 and 0.013; Co3 0.010 and 0.024; Co5 0.052 and 0.072; Co6 0.041 and 0.040; O5 0.001 and 0.002; O8 0.001 and 0.002; O9 0.001 and 0.004; O3 0.004 and 0.003; O4 0.004 and −0.001 μB.", "In the calculated order, spins are opposed in all of the Co5–Co6 pairs at 3.63 Å. An element's sites are numbered as they come in the structure. The real crystal's pattern can be another.", "The remaining notes are on the crystal's structure and ground state.", "The crystal's relaxation began in space group P6_3/mmc with 48 atoms in the primitive cell, and didn't keep that symmetry.", "The magnetic order is undecided, since a search that included doubled cells couldn't be completed, and an order in one may lie lower. Within the cell too, the lowest states are too close to rank with confidence.", "Against the structure on which the magnetic orders were first compared, the lowest one's relaxation shifts atoms by up to 0.17 Å."]}, "run_times": {"this_property": ["r²SCAN single point with force-theorem magnetic anisotropy, stopped by an error (48 atoms, 25 k-points, spin-polarised): 6.0 min on 16 vCPUs (Intel Xeon).", "r²SCAN single point with force-theorem magnetic anisotropy, 3 runs (48 atoms, spin-polarised): from 20 min (60 k-points) to 78 min (60 k-points, 480-point k-mesh for the non-self-consistent bands) on 16 vCPUs (Intel Xeon), summing to 2.1 h.", "pymatgen, Ewald sums of magnetic dipoles: 2 s on 4 vCPUs (AMD EPYC).", "Together these used 36 vCPU-hours."]}}